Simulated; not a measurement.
{"formula": "BiSb2Se4", "space_group": "Cmcm", "property": "Mössbauer parameters", "of": {"nucleus": "121Sb"}, "method": {"name": "r²SCAN+rVV10", "program": "dft", "known_error": "In our tests its isomer shifts missed 16 measured ones by 0.5 mm/s on average, and its quadrupole couplings missed 83 measured ones of various elements, three of them Sb's, by 10% in the median."}, "notes": ["The parameters are for atoms at rest. Velocities are for the γ ray of 37.13 keV. The coupling is eQVzz, for the ground level's tabulated quadrupole moment Q of −543 mb (Stone, IAEA, INDC(NDS)-0833, 2021).", "The isomer shift is against InSb, from the density at the nucleus by a straight line that is fitted to the measured shifts of 16 sites. In our tests that line put InSb itself at +0.47 mm/s, and not at zero. How well it ranks similar crystals hasn't been tested.", "Spin–orbit coupling is left out, which can move the gradients at and beside Bi and Sb. In our tests it moved some heavy elements' by next to nothing, and Bi's in Bi₂Se₃ by over half."], "caution": "Some of these results are doubtful; see the notes after them.", "structure": {"cell": {"a": 4.134, "b": 13.321, "c": 13.884}, "sites": [["Bi", "4c", 0, 0.0999, 0.25], ["Sb", "8f", 0, 0.3641, 0.0577], ["Se", "4a", 0, 0, 0], ["Se", "4c", 0, 0.456, 0.25], ["Se", "8f", 0, 0.2718, 0.6217]], "relaxed_in": "r²SCAN+rVV10", "starting_structure": "a calculated one from the Alexandria database"}, "values": {"sites": {"Sb": {"isomer_shift_mm_per_s": -6.64, "quadrupole_coupling_mm_per_s": -2.97, "Vzz_1e21_V_per_m2": 6.78, "asymmetry": 0.59, "Vzz_axis": "towards a neighbouring Se"}}}, "ground_state": {"method": "r²SCAN+rVV10", "program": "dft", "energy_above_hull_meV_per_atom": 106, "magnetic_order": "none"}, "notes_on_the_results": {"notes": ["At Sb, a coarser mesh of k-points changes the quadrupole coupling by 0.36 mm/s.", "By Löwdin's projections, Sb's valence shell holds 1.90 s and 2.54 p electrons, of which the p orbital along the axis of Vzz holds 0.81 electrons, and the two across it 0.87 each on average. These counts move charge from anions to cations, so they compare only between sites with like neighbours, and to about 0.03 electron. In our tests an imbalance of under 0.2 electron followed the gradient poorly. In a few test crystals an s electron was worth about −19 mm/s of shift, and a p electron +1."]}, "run_times": {"this_property": ["r²SCAN+rVV10 single point with electric field gradients, 2 runs (14 atoms): 18 s (240 k-points) and 30 s (576 k-points) on 16 vCPUs (AMD EPYC).", "r²SCAN+rVV10 single point (14 atoms, 240 k-points): 25 s on 16 vCPUs (AMD EPYC).", "Together these used 19 vCPU-minutes."]}}